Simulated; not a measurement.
{"formula": "RbTaCl6", "space_group": "C2/c", "property": "refractive index and optical absorption", "method": {"name": "r²SCAN+rVV10 by independent particles, moved to HSE06's gap, without excitons, local fields, phonons or spin–orbit coupling", "program": "dft", "known_error": "In our tests on 54 crystals with direct gaps over 1.2 eV, it missed the refractive index measured below the gap by 3% on average, while Abbe numbers were about a quarter too high, and absorption near the edge was often only half the measured."}, "notes": ["The onsets share the error of HSE06's gap. We have no test on such crystals, and in our tests on other compounds of early transition metals HSE06 was usually wider than the measured gap, mostly an edge of absorption, by 0.4 to 1.0 eV.", "Coordinates of k are in the reciprocal axes of the conventional cell.", "The remaining notes are on the crystal's structure and ground state.", "The gap of a halide in r²SCAN+rVV10 is typically 25 to 35% too narrow, by our tests."], "caution": "Some of these results are doubtful; see the notes after them.", "values": {"refractive_index_at_long_wavelengths": 1.94, "electronic_permittivity": 3.78, "refractive_index_at_589_nm": 2.02, "refractive_index_at_589_nm_by_polarisation": {"perpendicular to the ab plane": 2.01, "along b": 2.02, "along a": 2.03}, "birefringence_at_long_wavelengths": 0.013, "birefringence_at_589_nm": 0.019, "abbe_number": 16, "onset_of_direct_absorption_at_1_per_μm_eV": 4.05, "onset_above_band_gap_eV": 0.1, "onset_of_direct_absorption_at_10_per_μm_eV": 4.15, "direct_absorption_at_589_nm_per_μm": 0, "efficiency_of_an_ideal_solar_cell_0.5_μm_thick_by_direct_absorption_percent": 0.0}, "structure": {"cell": {"a": 11.859, "b": 6.144, "c": 11.963, "beta": 101.55}, "sites": [["Rb", "4e", 0, 0.0983, 0.25], ["Ta", "4c", 0.25, 0.25, 0], ["Cl", "8f", 0.0782, 0.4004, 0.8945], ["Cl", "8f", 0.147, 0.0618, 0.5351], ["Cl", "8f", 0.214, 0.413, 0.1678]], "relaxed_in": "r²SCAN+rVV10", "starting_structure": "a calculated one from the Materials Project"}, "ground_state": {"method": "r²SCAN+rVV10", "program": "dft", "energy_above_hull_meV_per_atom": 0, "magnetic_order": "none"}, "notes_on_the_results": {"notes": ["Every transition is moved up by 0.86 eV, which makes the least direct gap 3.95 eV, as in HSE06. That is also its band gap.", "The transition across r²SCAN+rVV10's least direct gap, at the zone-boundary point k = (0.5, 0.5, −0.5), is forbidden or nearly so: its Kane energy 2|p|²/m is under 0.01 eV. The first transition at that point whose mean Kane energy is 1 eV or more lies 0.36 eV higher.", "The polarisations' onsets lie close together: their spread, from where one reaches 1 per μm to where all do, is 0.04 eV.", "Up to 11 eV, the mean ε₂, smoothed by 0.1 eV, has peaks of 7.0 at 4.8 eV, 0.43 at 6.4 eV, 3.8 at 7.9 eV and 4.0 at 9.2 eV.", "Spin–orbit coupling, which is left out, narrows the least direct gap by 0.06 eV, and may move the onsets by as much."]}, "run_times": {"this_property": ["HSE06 single point with band energies (16 atoms, 15 k-points, bands at 7 k-points): 19 s on 16 vCPUs (AMD EPYC).", "r²SCAN+rVV10 single point with independent-particle optics (16 atoms, 50 k-points, 151 bands, k·p interpolation between the k-points): 1.9 min on 4 vCPUs (Intel Xeon).", "r²SCAN+rVV10 single point with independent-particle optics (16 atoms, 50 k-points, 1 k-point for the optics, 44 empty bands): 22 s on 16 vCPUs (Intel Xeon).", "Together these used 19 vCPU-minutes."]}}